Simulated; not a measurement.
{"film": "amorphous In–Ga–Zn oxide (In:Ga:Zn = 2:3:1)", "defect": "one added F", "method": "Plane-wave PAW DFT in our DFT code, at the one k-point (¼, ¼, ¼) and at the film's own fixed lattice. r²SCAN found the structures, with the middle of a smooth cutoff at 330 eV in the searches and then at 540 eV. HSE06, DD-PBE0 and HISS are single points at those structures, at 510 eV. DD-PBE0 has 1/ε∞ = 0.282 of exact exchange, by the film's calculated ε∞, and HISS is a double range-separated hybrid. An even number of electrons was relaxed without spin, and then tested for a lower magnetic state in r²SCAN, but not in the hybrids. \"HSE06, relaxed\" is no single point, but has each structure converged again in HSE06. At each charge DFT relaxed starting structures about the site. Where a first round of those gave a form of the wanted sort, with an even number of electrons, a learned potential proposed more. The lowest form of that sort was taken, which needn't be the lowest in the cell. Where hops were searched, it then settled, step by step, into any lower minimum that it reaches with its charge kept, either over less than 0.2 eV or, if that minimum is no hop away, by a way no higher than its lowest hop. The film wasn't annealed about it. Only the ion F⁻ was searched, between the film's atoms or in the place of an O that it pushes out. The first starts lay within about 3.5 Å of the chosen O, and were followed wherever they relaxed to. A formation energy has the Fermi level at the same method's conduction edge, counts F from ½F₂ at rest, and has Kumagai and Oba's correction for a charge's images. A site that has no such form, as one that traps nothing, has no value. Two sites that lead to one form count once. Each quantity is over the sites that have it in all the methods shown, if there are at least four, and a method that lacks over a fifth of its sites isn't shown. Any groups are by the metals about the defect's anion, or for a level or a filling about the O that was taken out.", "film's_making": "The film is modelled by 8 cubic, periodic and stoichiometric cells of 174 atoms, with no surface and no hydrogen of their own. A learned potential cooled each from a melt, at 10 K/ps from 1,900 to 700 K, at no pressure. r²SCAN relaxed the cells to zero pressure, though a cube keeps a shear stress of about 1 GPa, and aged them: it put a vacancy (neutral, and +2) or a proton at each O, or a hydride beside each metal atom, relaxed, undid that and relaxed again, and kept any form that was over 0.04 eV lower with no O–O or metal–metal bond. A wider search can still find lower ones. A sputtered or ALD film isn't made so, and its structure may differ.", "known_errors": {"levels": "At 30 sites of ten such defects in three compositions, r²SCAN's search was repeated with up to twice the starts and other random shakes. Of their 55 forms, 51 kept their energy within 0.05 eV. The other four differed by 0.3 to 0.5 eV (20 to 35% of r²SCAN's mean gap), two each way, so a search can miss a lower form. In cells four times as large, relaxed again in r²SCAN at the lower cutoff and with no new search, 55 formation energies moved by 0.13 eV, and 39 levels by 0.12 (root mean squares; both about 9% of that gap). Those of charged added O, of two holes and of two trapped electrons moved by up to 0.5. At the same structures, 16 r²SCAN levels differed in VASP by 0.04 eV, and 47 formation energies by 0.08 (root mean squares; 3 and 6% of that gap)."}, "lab_check": {"levels": "No energy or level of this defect in an amorphous film was compared with a measurement, so those and their trends with composition are unchecked. In crystals, the enthalpies of making ZnF₂ and GaF₃ from their metals' oxides and F₂, with O₂ given off, were compared with measured ones, at 298 K and with r²SCAN's harmonic modes. HSE06's were 2.5% off (0.05 eV for each F; a root mean square), within our bar of 0.2 eV, r²SCAN's and DD-PBE0's 3%, and HISS's 6%. HSE06's gap of amorphous InGaZnO₄ is 21% under measured ones, and DD-PBE0's and HISS's are 8 to 9% over."}, "density_g/cm³": 5.81, "sites": "16 in 8 cells, each an O that was chosen at random, apart from its cell's others", "of_which_are_in_a_lower_form_of_their_cell,_to_which_the_defect_led,_and_needn't_be_typical": 1, "of_which_had_their_hops_searched,_and_so_could_settle_lower": 13, "mean_gap_eV": {"r²SCAN": 1.55, "HSE06": 2.66, "DD-PBE0": 3.68, "HISS": 3.62, "HSE06, relaxed": 2.73}, "the formation energy at charge −1, in eV": {"sites": 15, "mean": {"r²SCAN": -3.27, "HSE06": -3.19, "DD-PBE0": -3.66, "HISS": -3.81, "HSE06, relaxed": -3.21}, "standard_deviation": {"r²SCAN": 0.27, "HSE06": 0.28, "DD-PBE0": 0.28, "HISS": 0.3, "HSE06, relaxed": 0.28}, "least": {"r²SCAN": -3.69, "HSE06": -3.56, "DD-PBE0": -4.03, "HISS": -4.21, "HSE06, relaxed": -3.6}, "most": {"r²SCAN": -2.67, "HSE06": -2.68, "DD-PBE0": -3.14, "HISS": -3.19, "HSE06, relaxed": -2.71}}}